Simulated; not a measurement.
{"material": "amorphous SiO₂/largely crystalline HfO₂ with an oxide layer of 75% Sn and 25% Na", "family": "dipole layers between amorphous silica and largely crystalline hafnia", "design": {"dopant": "Na", "codopant": "Sn", "share": 75}, "added_cations_1e14_per_cm2": {"Na": 1.81, "Sn": 5.44}, "method": "Learned potentials made this structure. NEP89 quenched the two films, and PET-MAD relaxed them, and then, with every mass set to 25 u, melted the middle of the stack at 5000 K, held it at 3200 K for 4.5 ps, cooled it to 1400 K in 9 ps and then to 100 K, and relaxed it. r²SCAN at 500 eV (PAW, Γ point, dipole correction) then relaxed it for up to 12 steps, towards 0.12 eV/Å. Atoms tagged 0 stayed where the potentials put them, and those tagged 2 moved as one body. The undoped stacks' and crystalline oxides' values were calculated beforehand in the DFT code, with the same PAW files. A threshold shift is the vacuum step of a blank, which is the same stack with a layer of HfO₂, less this stack's.", "check_against_measurements": "This method missed its check: for six elements, differences between mean shifts were 0.32 V off, where 0.25 was allowed and predicting no change gives 0.44. That supports a large change's direction, and not its size. The other quantities are unchecked. No measured shift was compared for Na. No measured shift was compared for Sn.", "limits": "There is no silicon channel, gate metal or fixed charge, and the layer was put at the interface by hand. The potentials have no explicit long-range electrostatics. PET-MAD's energies favour large dipoles more than r²SCAN's do, so it probably exaggerates differences between layers. The slab's free faces can set its gap. The melt's height is fixed by an assumed volume for each oxide, which the added thickness mostly repeats.", "note": "This is one small glass. Its step scatters from glass to glass by 0.6 to 1.2 V, depending on the layer, so only the mean of many is a prediction. A state's shares are as the DFT code divides it among the atoms, and another division would give other shares.", "zero_of_the_shifts": "The blank only adds HfO₂ to HfO₂, which should shift nothing, yet its vacuum step lies 0.26 ± 0.05 V from that of the stack with no layer, for an unknown cause. So the zero of these shifts is unsure by about that much, and those from the blank were mostly more negative than the measured ones.", "threshold_shift_of_all_cells_V": {"mean": -0.454, "standard_error": 0.077, "cells": 123, "mean_from_the_stack_with_no_layer": -0.196}, "r2SCAN": {"vacuum_step_hafnia_less_silica_eV": -1.057, "slab_gap_eV": 2.635, "highest_filled_state_shares": {"Si": 0.04, "O": 0.93, "Hf": 0.0, "Sn": 0.01, "Na": 0.02}, "lowest_empty_state_shares": {"Si": 0.02, "O": 0.57, "Hf": 0.04, "Sn": 0.36, "Na": 0.01}, "threshold_shift_V": -1.248, "largest_force_left_eV_per_angstrom": 0.055, "dopants": {"Na": {"effective_coordination_number": 3.88, "oxygen_bond_angstrom": 2.411, "share_of_its_oxygens_on_Si": 0.88, "share_of_its_oxygens_on_Hf": 0.0}, "Sn": {"effective_coordination_number": 4.79, "oxygen_bond_angstrom": 2.018, "share_of_its_oxygens_on_Si": 0.5, "share_of_its_oxygens_on_Hf": 0.46}}, "Si_O_Si_bridges": 40, "oxygens_on_one_Si": 16, "O_O_bonds": 0}, "structure_from_the_learned_potentials": {"cell_angstrom": [10.5, 10.5, 29.0], "elements": "Si O Si Si Si O O Si O O Si O O O O O Si O Si O O O O Si O Si Si O O O O Si O O O Si Si Si O O O Si Si Si Si O Si O O O O O O Si O O Si O O O O O O O O O Si O O Si O O Hf Hf O O O O Hf O Hf O O O O O O O Hf O O O O Hf Hf O O O Hf Hf O O Hf Hf O O O Hf O O O O O O O Hf Hf O Hf O O O O O O O O Hf O Hf O Hf Hf O O Hf O Hf O Hf O Hf Hf O O Sn O O Sn Na Sn O O Sn Sn O Na O O O O Sn O O O", "tags": "000101000001100001110101011000110100001110110110101011000011010011101011212221211122111211212222122122212211221122212211112211121211211221221111111111111111111111111", "positions_angstrom": [[4.517, 4.554, 6.185], [3.075, 4.313, 6.878], [4.161, 9.939, 6.202], [5.769, 0.419, 11.045], [8.043, 7.101, 6.267], [4.506, 3.316, 13.467], [4.951, 3.144, 5.528], [3.866, 0.668, 8.682], [1.1, 3.578, 8.545], [8.564, 9.489, 8.633], [5.426, 1.963, 6.545], [9.579, 0.856, 10.541], [2.251, 2.605, 14.239], [9.339, 2.092, 8.273], [1.422, 2.11, 6.437], [8.844, 5.83, 5.671], [1.598, 0.598, 7.018], [5.077, 0.181, 14.968], [3.454, 3.608, 14.644], [6.988, 0.537, 9.975], [9.036, 8.365, 6.329], [3.143, 5.591, 10.609], [6.899, 2.22, 7.111], [7.419, 8.854, 12.35], [2.257, 0.732, 8.496], [4.696, 5.495, 10.819], [8.443, 10.306, 10.043], [7.51, 6.721, 7.765], [4.508, 1.939, 7.899], [8.569, 0.456, 6.376], [0.704, 6.773, 14.244], [9.827, 6.32, 15.013], [5.689, 4.797, 7.291], [5.139, 3.874, 10.952], [2.621, 10.382, 5.982], [6.006, 6.187, 8.064], [9.541, 4.578, 6.386], [8.461, 1.982, 6.892], [4.355, 0.562, 10.223], [5.696, 6.077, 9.638], [8.486, 9.217, 11.208], [9.264, 9.726, 7.166], [5.622, 3.191, 12.33], [1.6, 1.348, 13.491], [1.624, 3.633, 6.992], [2.885, 5.091, 14.641], [9.91, 2.08, 11.55], [5.227, 0.574, 5.73], [5.974, 9.529, 11.88], [0.638, 4.596, 6.127], [2.647, 0.131, 13.179], [5.017, 7.252, 7.343], [0.962, 1.868, 12.076], [7.807, 8.723, 15.213], [9.304, 4.631, 8.02], [4.519, 5.859, 5.194], [5.155, 7.275, 5.716], [0.322, 10.137, 7.211], [7.524, 7.263, 12.4], [5.905, 1.63, 12.097], [6.736, 7.377, 5.333], [7.849, 9.5, 13.79], [4.384, 8.617, 5.295], [4.37, 9.854, 7.841], [8.67, 5.365, 14.295], [9.952, 3.396, 10.52], [0.873, 0.496, 16.178], [8.979, 3.137, 5.87], [0.122, 5.658, 16.342], [10.008, 3.449, 8.905], [3.468, 1.52, 18.126], [6.995, 2.406, 15.689], [3.631, 2.917, 22.286], [1.912, 6.407, 19.369], [8.874, 1.506, 21.801], [3.633, 1.545, 23.76], [1.884, 4.035, 21.984], [3.649, 7.93, 19.813], [0.132, 2.92, 22.282], [5.871, 5.114, 15.133], [5.164, 1.248, 19.686], [1.741, 3.498, 18.554], [5.379, 1.506, 21.8], [3.629, 6.805, 23.731], [3.637, 0.052, 20.167], [7.535, 9.624, 16.496], [2.677, 5.573, 17.481], [1.886, 9.292, 21.972], [5.334, 6.556, 19.672], [10.486, 9.704, 16.48], [7.131, 4.366, 23.805], [0.713, 1.727, 17.2], [3.628, 4.363, 23.806], [0.134, 8.175, 22.252], [5.379, 5.513, 23.37], [8.88, 4.032, 21.99], [5.804, 7.654, 17.94], [3.637, 9.601, 23.79], [8.884, 0.25, 23.378], [10.49, 8.945, 18.276], [5.379, 4.033, 21.994], [0.133, 4.365, 23.799], [7.134, 8.172, 22.257], [3.68, 3.807, 18.218], [0.13, 6.805, 23.724], [5.377, 6.76, 21.778], [5.662, 2.57, 18.098], [8.925, 6.497, 19.655], [5.388, 9.29, 21.975], [1.883, 6.765, 21.774], [7.159, 5.416, 19.914], [1.824, 7.905, 17.867], [7.128, 1.547, 23.762], [0.135, 9.603, 23.79], [0.133, 1.546, 23.751], [8.749, 1.487, 19.756], [3.635, 8.172, 22.254], [7.128, 6.805, 23.733], [7.112, 3.955, 18.518], [3.616, 5.361, 19.796], [0.171, 7.787, 20.091], [9.808, 3.256, 15.597], [8.875, 6.761, 21.775], [7.138, 9.602, 23.796], [7.033, 7.98, 20.151], [3.728, 2.787, 20.178], [8.832, 2.904, 18.257], [1.883, 5.513, 23.363], [0.025, 5.406, 19.092], [7.128, 2.919, 22.287], [6.949, 0.279, 19.806], [7.178, 9.268, 18.472], [8.881, 5.513, 23.365], [0.082, 2.283, 20.192], [0.57, 0.782, 14.598], [5.386, 0.251, 23.379], [1.887, 1.509, 21.799], [10.473, 3.702, 17.382], [8.884, 9.29, 21.973], [1.887, 0.251, 23.376], [1.421, 10.26, 19.006], [1.948, 1.658, 19.583], [3.266, 9.563, 18.48], [3.337, 7.795, 15.001], [9.116, 10.29, 18.844], [2.034, 6.474, 15.819], [5.258, 10.309, 17.944], [9.043, 7.679, 15.413], [6.595, 5.981, 13.51], [2.669, 6.466, 12.703], [3.427, 9.704, 14.735], [6.95, 3.973, 12.918], [7.114, 2.745, 20.202], [6.377, 6.295, 16.594], [5.353, 1.493, 16.392], [8.976, 2.26, 12.816], [2.303, 3.581, 10.569], [8.002, 5.365, 17.36], [4.02, 3.129, 16.111], [8.774, 7.829, 18.206], [6.542, 7.636, 15.052], [8.269, 3.241, 14.416], [5.029, 6.137, 12.293], [5.392, 5.109, 18.022], [2.451, 10.366, 16.343]]}, "structure_after_r2SCAN": {"cell_angstrom": [10.5, 10.5, 29.0], "elements": "Si O Si Si Si O O Si O O Si O O O O O Si O Si O O O O Si O Si Si O O O O Si O O O Si Si Si O O O Si Si Si Si O Si O O O O O O Si O O Si O O O O O O O O O Si O O Si O O Hf Hf O O O O Hf O Hf O O O O O O O Hf O O O O Hf Hf O O O Hf Hf O O Hf Hf O O O Hf O O O O O O O Hf Hf O Hf O O O O O O O O Hf O Hf O Hf Hf O O Hf O Hf O Hf O Hf Hf O O Sn O O Sn Na Sn O O Sn Sn O Na O O O O Sn O O O", "tags": "000101000001100001110101011000110100001110110110101011000011010011101011212221211122111211212222122122212211221122212211112211121211211221221111111111111111111111111", "positions_angstrom": [[4.517, 4.554, 6.185], [3.075, 4.313, 6.878], [4.161, 9.939, 6.202], [5.704, 0.358, 11.031], [8.043, 7.101, 6.267], [4.226, 3.248, 13.283], [4.951, 3.144, 5.528], [3.866, 0.668, 8.682], [1.1, 3.578, 8.545], [8.564, 9.489, 8.633], [5.426, 1.963, 6.545], [9.509, 0.828, 10.518], [2.08, 2.43, 14.26], [9.339, 2.092, 8.273], [1.422, 2.11, 6.437], [8.844, 5.83, 5.671], [1.598, 0.598, 7.018], [4.772, 0.108, 14.822], [3.242, 3.521, 14.528], [6.926, 0.496, 9.97], [9.036, 8.365, 6.329], [3.034, 5.514, 10.474], [6.899, 2.22, 7.111], [7.311, 8.759, 12.278], [2.257, 0.732, 8.496], [4.582, 5.427, 10.724], [8.385, 10.274, 10.04], [7.51, 6.721, 7.765], [4.508, 1.939, 7.899], [8.569, 0.456, 6.376], [0.456, 6.687, 14.146], [9.591, 6.211, 14.916], [5.689, 4.797, 7.291], [5.009, 3.793, 10.84], [2.621, 10.382, 5.982], [6.006, 6.187, 8.064], [9.541, 4.578, 6.386], [8.461, 1.982, 6.892], [4.293, 0.539, 10.226], [5.648, 6.046, 9.623], [8.41, 9.162, 11.185], [9.264, 9.726, 7.166], [5.434, 3.116, 12.242], [1.397, 1.244, 13.433], [1.624, 3.633, 6.992], [2.62, 4.984, 14.503], [9.794, 2.073, 11.509], [5.227, 0.574, 5.73], [5.874, 9.438, 11.803], [0.638, 4.596, 6.127], [2.387, -0.004, 13.067], [5.017, 7.252, 7.343], [0.837, 1.875, 12.038], [7.587, 8.616, 15.131], [9.304, 4.631, 8.02], [4.519, 5.859, 5.194], [5.155, 7.275, 5.716], [0.322, 10.137, 7.211], [7.398, 7.168, 12.309], [5.791, 1.561, 12.093], [6.736, 7.377, 5.333], [7.698, 9.401, 13.724], [4.384, 8.617, 5.295], [4.37, 9.854, 7.841], [8.442, 5.258, 14.201], [9.884, 3.398, 10.508], [0.579, 0.384, 16.072], [8.979, 3.137, 5.87], [-0.12, 5.517, 16.22], [10.008, 3.449, 8.905], [3.172, 1.433, 17.945], [6.72, 2.24, 15.531], [3.316, 2.784, 22.134], [1.621, 6.267, 19.235], [8.56, 1.373, 21.649], [3.319, 1.412, 23.608], [1.569, 3.902, 21.832], [3.33, 7.795, 19.655], [-0.182, 2.788, 22.129], [5.648, 5.017, 15.012], [4.858, 1.121, 19.55], [1.46, 3.414, 18.415], [5.065, 1.374, 21.648], [3.314, 6.672, 23.579], [3.328, -0.072, 19.995], [7.25, 9.526, 16.39], [2.447, 5.474, 17.353], [1.572, 9.159, 21.82], [5.028, 6.42, 19.537], [10.153, 9.619, 16.357], [6.817, 4.233, 23.653], [0.438, 1.602, 17.12], [3.314, 4.23, 23.654], [-0.18, 8.042, 22.1], [5.065, 5.38, 23.218], [8.565, 3.899, 21.837], [5.497, 7.531, 17.794], [3.323, 9.468, 23.638], [8.57, 0.118, 23.226], [10.19, 8.819, 18.138], [5.065, 3.9, 21.842], [-0.181, 4.232, 23.647], [6.82, 8.039, 22.104], [3.394, 3.688, 18.075], [-0.184, 6.672, 23.572], [5.062, 6.627, 21.626], [5.406, 2.424, 17.968], [8.617, 6.368, 19.506], [5.074, 9.157, 21.823], [1.569, 6.632, 21.622], [6.854, 5.291, 19.794], [1.508, 7.757, 17.688], [6.814, 1.414, 23.61], [-0.179, 9.47, 23.638], [-0.181, 1.413, 23.599], [8.45, 1.359, 19.613], [3.321, 8.04, 22.102], [6.814, 6.672, 23.581], [6.82, 3.828, 18.404], [3.321, 5.23, 19.681], [-0.126, 7.643, 19.933], [9.549, 3.117, 15.504], [8.561, 6.628, 21.623], [6.824, 9.469, 23.644], [6.717, 7.851, 20.002], [3.428, 2.656, 20.023], [8.526, 2.776, 18.12], [1.568, 5.38, 23.211], [-0.283, 5.266, 18.949], [6.814, 2.786, 22.135], [6.644, 0.163, 19.66], [6.88, 9.147, 18.351], [8.567, 5.38, 23.213], [-0.218, 2.16, 20.026], [0.314, 0.683, 14.487], [5.072, 0.118, 23.227], [1.573, 1.376, 21.647], [10.18, 3.59, 17.293], [8.569, 9.157, 21.821], [1.572, 0.118, 23.224], [1.131, 10.122, 18.843], [1.641, 1.532, 19.407], [2.971, 9.418, 18.33], [3.098, 7.672, 14.883], [8.821, 10.147, 18.743], [1.781, 6.365, 15.706], [4.941, 10.18, 17.788], [8.802, 7.555, 15.349], [6.434, 5.909, 13.424], [2.449, 6.38, 12.562], [3.152, 9.58, 14.626], [6.742, 3.898, 12.847], [6.813, 2.618, 20.061], [6.133, 6.18, 16.484], [5.076, 1.373, 16.269], [8.803, 2.222, 12.729], [2.314, 3.426, 10.552], [7.749, 5.251, 17.266], [3.847, 3.081, 15.984], [8.461, 7.706, 18.071], [6.319, 7.534, 14.938], [8.023, 3.125, 14.333], [4.871, 6.054, 12.212], [5.115, 4.982, 17.895], [2.145, 10.212, 16.226]]}, "run_times": ["melt and quench of 2 cells with the learned potential PET-MAD, 64 runs (165 atoms): 2,116 to 9,102 s each on 4 vCPUs (AMD EPYC, Intel Xeon).", "r²SCAN relaxation, 128 runs (165 atoms): 138 to 1,027 s each on 16 vCPUs (AMD EPYC, Intel Xeon).", "HSE06 single point, 4 runs (165 atoms): 750 to 912 s each on 16 vCPUs (Intel Xeon)."]}